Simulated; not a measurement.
{"formula": "Nd2Te3", "space_group": "Pnma", "property": "an insulator's quasiparticle gap, as photoemission measures it", "method": {"name": "G₀W₀, starting from the crystal as relaxed in r²SCAN+rVV10", "program": "dft", "settings": {"start": "r²SCAN"}, "as_run": ["G₀W₀ from r²SCAN, by the DFT code, on the structure that r²SCAN+rVV10 relaxed in the DFT code, with the screening's full dependence on frequency and without spin–orbit coupling or phonons."], "by_quantity": ["band gap, least direct gap: G₀W₀ from r²SCAN"], "in_general": "One step of many-body perturbation theory corrects a starting functional's band edges for screened exchange and correlation. Excitons, phonons and spin–orbit coupling, which usually lower absorption edges, are left out. Started from r²SCAN it averaged 0.1 eV above 24 simple solids' measured gaps, and started from HSE06 0.3, scattering by 0.2. From r²SCAN, shallow filled d levels left gaps too narrow, by 1.4 eV in CuCl and 0.5 in ZnO, probably partly because our basis is incomplete. The DFT code calculates the quasiparticle levels. Our own scripts extrapolate them in plane waves and k-points, interpolate the corrections onto the crystal's denser bands, and for heavy atoms may estimate spin–orbit coupling from its effect in r²SCAN.", "caveats": ["Our PAW files hold the 4f electrons of Nd in the core, as those of a trivalent ion, so its 4f moments and levels are left out unless a method treats that shell by name."]}, "notes": ["G₀W₀ from r²SCAN, by the DFT code, on the structure that r²SCAN+rVV10 relaxed in the DFT code, with the screening's full dependence on frequency and without spin–orbit coupling or phonons."], "caution": "Some of these results are doubtful; see the notes after them.", "structure": {"cell": {"a": 12.294, "b": 4.411, "c": 11.982}, "sites": [["Nd", "4c", 0.0166, 0.25, 0.1874], ["Nd", "4c", 0.1961, 0.25, 0.4985], ["Te", "4c", 0.1193, 0.25, 0.9428], ["Te", "4c", 0.2748, 0.25, 0.1982], ["Te", "4c", 0.4569, 0.25, 0.8764]], "relaxed_in": "r²SCAN+rVV10", "starting_structure": "a measured one from the Crystallography Open Database"}, "values": {"band_gap_by_G₀W₀_from_r²SCAN_in_eV": 0.71, "least_direct_gap_by_G₀W₀_from_r²SCAN_in_eV": 0.71, "excess_of_the_least_direct_gap_over_the_band_gap_by_G₀W₀_from_r²SCAN_in_eV": 0}, "notes_on_the_results": {"notes": ["Band gap by G₀W₀: 0.71 eV, direct, at Γ.", "In r²SCAN without rVV10, G₀W₀'s two edge states lie 0.16 eV apart. With bare exact exchange in place of r²SCAN's exchange and correlation they would lie 5.0 eV apart, so screening takes back 4.3 eV. The quasiparticles' weights Z are 0.77 at the top and 0.77 at the bottom.", "Convergence: 8 k-points, with the screening and the empty bands cut off at 100 eV, give an unconverged 0.54 eV. Extrapolating the mesh, from 4 and 8 points, changes that by 0.00 eV. Extrapolating the basis, by runs with harder PAW files and cutoffs of up to 260 eV on a coarser mesh, and by a remainder that is fitted to higher cutoffs in small cells, changes it by +0.16 eV. The numerical error is about ±0.06 eV, mostly from the basis.", "So narrow a gap in r²SCAN screens too strongly, and one step of GW from it is unreliable. The 4f electrons of Nd are held in the core, so this is the gap between the other bands, and any 4f level inside it is missed. There is no harder PAW file with that core, so every run has the usual one for Nd. Spin–orbit coupling on Te can narrow the gap by tenths of an eV or more where its p or d states form a band edge, above all a degenerate one, and any change that the coupling has been found to make in this crystal's gap by another method is a guide to how much."], "on_the_method": {"caveats": ["So narrow a gap in r²SCAN screens too strongly, and one step of GW from it is unreliable.", "The numerical error is about ±0.06 eV, mostly from the basis."], "uncertainty_of_the_calculation": {"band gap": "0.06 eV"}}}, "run_times": {"this_calculation": ["G₀W₀@r²SCAN quasiparticle energies with their ground state, 3 runs (20 atoms): from 31 s (4 k-points, 1,615 bands, 100 eV screening cutoff) to 2.1 min (2 k-points, 3,267 bands, 165 eV screening cutoff) on 16 vCPUs (Intel Xeon), summing to 4.0 min.", "G₀W₀@r²SCAN quasiparticle energies with their ground state, 2 runs (20 atoms, 2 k-points): 56 s (1,615 bands, 100 eV screening cutoff) and 1.8 min (1,727 bands, 105 eV screening cutoff) on 4 vCPUs (AMD EPYC).", "G₀W₀@r²SCAN quasiparticle energies with their ground state (20 atoms, 2 k-points, 6,325 bands, 260 eV screening cutoff): 4.8 min on 60 vCPUs (AMD EPYC).", "r²SCAN+rVV10 single point with band energies (20 atoms, 40 k-points, bands at 3 k-points): 8 s on 16 vCPUs (AMD EPYC).", "Together these used 6.1 vCPU-hours."]}}